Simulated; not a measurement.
{"formula": "Mg3Ag2Au", "space_group": "P4/mmm", "property": "relaxed structure and formation energy", "method": {"name": "r²SCAN", "program": "dft", "known_error": "On alloys and other crystals with few anions or none in our tests, it missed measured formation enthalpies by 0.05 eV per atom and volumes by 1.5% on average. Its competing phases and elements may have used any of our builds. Put on one zero, their energies agreed within 0.13 meV per atom in nine of ten, but about one magnetic run in fifty ended in another state."}, "notes": ["A learned potential took the relaxation's first steps, and DFT finished it. No distortion of lower symmetry was looked for, except any that an order of spins or orbitals brings, so the crystal may be unstable against one.", "The values with spin–orbit coupling rest on a further run, with no atom moved. All the others leave it out.", "The hull is built from a list of measured and predicted phases of these elements, in the same method. Most of those were relaxed by a learned potential and then loosely by DFT, which in a few left the potential's cell as it was.", "In our tests the cohesive energies of 22 transition metals missed by 0.4 eV per atom on average, and a compound carries its elements' errors in proportion.", "The states at the Fermi level are averaged over about 0.1 eV.", "A label such as Mg1 counts that element's sites, in the structure's order.", "The formation energy is relative to hcp Mg, fcc Ag and fcc Au."], "caution": "Some of these results are doubtful; see the notes after them.", "structure": {"cell": {"a": 3.29, "c": 9.891}, "sites": [["Mg", "1a", 0, 0, 0], ["Mg", "2g", 0, 0, 0.3389], ["Ag", "2h", 0.5, 0.5, 0.1678], ["Au", "1d", 0.5, 0.5, 0.5]], "relaxed_in": "r²SCAN", "before_relaxation": {"source": "a calculated one from the Alexandria database", "space_group": "P4/mmm", "cell": {"a": 3.388, "c": 9.579}, "sites": [["Mg", "1a", 0, 0, 0], ["Mg", "2g", 0, 0, 0.3383], ["Ag", "2h", 0.5, 0.5, 0.1675], ["Au", "1d", 0.5, 0.5, 0.5]]}}, "values": {"formation_energy_eV_per_atom": -0.35, "energy_above_hull_meV_per_atom": 9, "cohesive_energy_eV_per_atom": 2.73, "band_gap_eV": 0.0, "states_at_fermi_level_per_eV_per_atom": 0.27, "unenhanced_sommerfeld_coefficient_mJ_per_K2_per_mol_of_atoms": 0.64, "density_g_per_cm3": 7.53, "volume_Å3_per_atom": 17.85, "magnetic_order": "none", "formation_energy_with_spin_orbit_eV_per_atom": -0.354, "band_gap_with_spin_orbit_eV": 0.0, "states_at_fermi_level_with_spin_orbit_per_eV_per_atom": 0.27, "dimensions_of_bonding": 3, "is_polar": false, "nearest_neighbours_Å": {"Mg–Au": 2.82, "Mg–Ag": 2.86}, "neighbours": {"Mg1": "8 Ag at 2.86 Å and 6 Mg (4 at 3.29 and 2 at 3.35 Å)", "Mg2": "4 Au at 2.82 Å, 4 Ag at 2.88 Å and 6 Mg (1 at 3.19, 4 at 3.29 and 1 at 3.35 Å)", "Ag": "8 Mg (4 at 2.86 and 4 at 2.88 Å), 1 Au at 3.29 Å and 5 Ag (4 at 3.29 and 1 at 3.32 Å)", "Au": "8 Mg at 2.82 Å, 2 Ag at 3.29 Å and 4 Au at 3.29 Å"}, "lowest_mixture_of_other_formulas": [{"formula": "Mg2AgAu", "space_group": "Fm-3m", "share_of_atoms": 0.667, "formation_energy_eV_per_atom": -0.433, "structure_is_from": "the Materials Project"}, {"formula": "MgAg", "space_group": "Pm-3m", "share_of_atoms": 0.333, "formation_energy_eV_per_atom": -0.211, "structure_is_from": "the Materials Project"}], "energy_above_that_mixture_meV_per_atom": 9}, "notes_on_the_results": {"notes": ["Another structure of this formula, one from Alexandria in space group P-3m1, lies 9 meV per atom below the crystal. That structure has a formation energy of −0.359 eV per atom and 17.8 Å³ per atom, and is listed with 12 atoms in its primitive cell. On its own mesh of k-points, that structure's gap is zero in r²SCAN.", "No lower state came from starting with parallel spins."]}, "run_times": {"relaxation_and_ground_state": ["The learned potential PET-MAD, first guess at the structure, which DFT may not use (6 atoms): 11 s on 4 vCPUs (AMD EPYC).", "r²SCAN single point, 5 runs (6 atoms): from 8 s (288 k-points, light settings) to 13 s (864 k-points) on 4 vCPUs (Intel Xeon), summing to 55 s.", "r²SCAN relaxation (6 atoms, 384 k-points, 4 steps): 14 s on 4 vCPUs (Intel Xeon).", "r²SCAN relaxation (6 atoms, 864 k-points, 6 steps): 15 s on 16 vCPUs (Intel Xeon).", "r²SCAN single point with band energies (6 atoms, 392 k-points, bands at 205 k-points): 19 s on 4 vCPUs (Intel Xeon).", "r²SCAN single point with density of states (6 atoms, 243 k-points, 1,944-point k-mesh for the density of states): 10 s on 4 vCPUs (Intel Xeon).", "r²SCAN+SOC single point with density of states (6 atoms, 243 k-points, 1,944-point k-mesh for the density of states): 8 s on 16 vCPUs (AMD EPYC).", "Together these used 13 vCPU-minutes."]}}